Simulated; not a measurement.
{"formula": "BaZnTe2O7", "space_group": "Ama2", "property": "band gap under pressure", "method": {"name": "r²SCAN, from cells of slightly less and more volume with the shape and atoms relaxed, at 0 K", "program": "dft", "known_error": "In our tests of r²SCAN on nine mostly stiff crystals without moments, the gap's dE/d ln V was on average 1.0 eV from the measured one and its dE/dP 7 meV per GPa, though a soft crystal's error per GPa can be many times that."}, "notes": ["The slopes leave out spin–orbit coupling, which can change them.", "The remaining notes are on the crystal's structure and ground state.", "The gap of an oxide of Zn, Cd, In or tetravalent Sn in r²SCAN is often half the real one."], "caution": "Some of these results are doubtful; see the notes after them.", "structure": {"cell": {"a": 5.56, "b": 15.405, "c": 7.323}, "sites": [["Ba", "4b", 0.25, 0.2105, 0], ["Zn", "4b", 0.25, 0.1152, 0.4838], ["Te", "4b", 0.25, 0.4223, 0.7385], ["Te", "4b", 0.25, 0.4266, 0.2547], ["O", "4a", 0, 0, 0.1287], ["O", "4b", 0.25, 0.3654, 0.4985], ["O", "4b", 0.25, 0.4841, 0.9669], ["O", "8c", 0.006, 0.1443, 0.6894], ["O", "8c", 0.0061, 0.3442, 0.8092]], "relaxed_in": "r²SCAN", "starting_structure": "a measured one from the Crystallography Open Database"}, "values": {"gap_slope_with_pressure_meV_per_GPa": null, "gap_slope_with_log_volume_eV": null, "least_direct_gap_slope_with_log_volume_eV": -0.77, "hydrostatic_bulk_modulus_GPa": 79.9}, "ground_state": {"method": "r²SCAN", "program": "dft", "energy_above_hull_meV_per_atom": 0, "band_gap_eV": 2.44, "band_gap_with_spin_orbit_eV": 2.44, "magnetic_order": "none"}, "notes_on_the_results": {"notes": ["With 2% less and more volume (steps of 0.02 in ln V), and the shape and atoms relaxed, the pressure changes by +1.66 and −1.53 GPa, which is a bulk modulus of 79.9 GPa. Each 1% of volume changes a by 0.14%, b by 0.65% and c by 0.21%.", "The r²SCAN gap changes by +16 meV when squeezed and by −26 meV when stretched. Those make no single slope, as the bottom of the conduction bands moves to another k-point when stretched. The squeezed side alone gives a dE/d ln V of −0.80 eV and the stretched side −1.32, and neither counts as a result.", "The least direct gap changes by +13 meV when squeezed and by −18 meV when stretched, so its dE/d ln V is −0.77 eV and its dE/dP is 9.6 meV per GPa.", "A slope of under 1 eV in the volume is within the method's error, so even its sign is unsure."]}, "run_times": {"this_property": ["r²SCAN relaxation in a fixed cell, 6 runs (22 atoms, 120 k-points): from 25 s (3 steps) to 44 s (7 steps) on 16 vCPUs (AMD EPYC), summing to 3.5 min.", "r²SCAN single point with band energies, 3 runs (22 atoms, 36 k-points): from 13 s (bands at 35 k-points) to 14 s (bands at 34 k-points) on 16 vCPUs (AMD EPYC), summing to 40 s.", "Together these used 66 vCPU-minutes."]}}